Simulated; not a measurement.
{"formula": "RuBrCl6", "space_group": "C2/c", "property": "Bader charges", "method": {"name": "r²SCAN+rVV10, with Bader's analysis of the density", "program": "our DFT code", "known_error": "In our tests on over 100 crystals, our DFT code's and VASP's mean charges of an element differed by 0.01 e in the median, and by about 0.3 e at most, in perchlorates, where our DFT code's match a calculation with all the electrons."}, "notes": ["Sites are numbered by element in the order of the structure's list, and are given only where an element's atoms differ by 0.05 e or more.", "A Bader charge is not an oxidation state: in a salt it's usually smaller, and in an alloy it also counts how the atoms share the space.", "Our own script averages the atoms' charges, and gives any maximum of the density on a bond between two like atoms of a non-metal or metalloid to those atoms.", "The remaining notes are on the crystal's structure and ground state.", "Without a U, the gap in r²SCAN+rVV10 of a compound with moments on an open d shell can be several times too narrow.", "r²SCAN+rVV10 can choose the wrong magnetic order, or give one to a crystal that really has none."], "caution": "The crystal's structure or ground state is in some doubt; see the notes after the results.", "values": {"mean_charges_e": {"Ru": 1.52, "Br": 0.26, "Cl": -0.3}, "charges_of_unlike_sites_e": {"Cl1": -0.33, "Cl2": -0.24, "Cl3": -0.31}, "mean_basin_volumes_Å3": {"Ru": 12.0, "Br": 28.2, "Cl": 28.3}}, "structure": {"cell": {"a": 9.822, "b": 8.967, "c": 10.231, "beta": 101.3}, "sites": [["Ru", "4c", 0.25, 0.25, 0], ["Br", "4e", 0, 0.5026, 0.25], ["Cl", "8f", 0.0376, 0.1836, 0.0381], ["Cl", "8f", 0.1706, 0.4984, 0.9517], ["Cl", "8f", 0.1843, 0.1787, 0.7845]], "relaxed_in": "r²SCAN+rVV10", "starting_structure": "a calculated one from the Alexandria database"}, "ground_state": {"method": "r²SCAN+rVV10", "program": "our DFT code", "energy_above_hull_meV_per_atom": 42, "magnetic_order": "antiferromagnetic"}, "notes_on_the_results": {"notes": ["The basins leave out 5% of the cell, where the density is under 0.001 electrons per bohr³.", "The remaining notes are on the crystal's structure and ground state.", "The ground state leaves out spin–orbit coupling, which is strong on Ru, and can change or remove the moments, and with them the order and any gap."]}, "run_times": {"this_property": ["Our DFT code, r²SCAN+rVV10 single point with Bader charges (32 atoms, 48 k-points, spin-polarised): 2.8 min on 16 vCPUs (Intel Xeon)."]}}